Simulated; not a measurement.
{"formula": "YbCrO3", "space_group": "Pnma", "property": "Bader charges", "method": {"name": "r²SCAN+U (U = 1 eV on Cr), with Bader's analysis of the density", "program": "our DFT code", "known_error": "In our tests on over 100 crystals, our DFT code's and VASP's mean charges of an element differed by 0.01 e in the median, and by about 0.3 e at most, in perchlorates, where our DFT code's match a calculation with all the electrons."}, "notes": ["A Bader charge is not an oxidation state: in a salt it's usually smaller, and in an alloy it also counts how the atoms share the space.", "Our own script averages the atoms' charges, and gives any maximum of the density on a bond between two like atoms of a non-metal or metalloid to those atoms.", "The values leave out spin–orbit coupling.", "The remaining notes are on the crystal's structure and ground state.", "r²SCAN binds trivalent Yb too weakly, by about 0.6 eV for each Yb atom beyond its usual error, and divalent YbCl₂ by 0.4, in our tests against measurement. It also puts Yb's filled 4f levels too high, which narrows the gap of a compound of divalent Yb or closes it.", "Beside the open 4f shell of trivalent Ce, Eu or Yb, the gap in r²SCAN+U usually opens at the 4f levels, and was 4 to 8 times too narrow in our tests on five oxides.", "r²SCAN+U can choose the wrong magnetic order, or give one to a crystal that really has none."], "caution": "The crystal's structure or ground state is in some doubt; see the notes after the results.", "values": {"mean_charges_e": {"Yb": 2.13, "Cr": 1.87, "O": -1.33}, "mean_basin_volumes_Å3": {"Yb": 11.8, "Cr": 7.4, "O": 11.4}}, "structure": {"cell": {"a": 5.492, "b": 7.489, "c": 5.202}, "sites": [["Yb", "4c", 0.0705, 0.25, 0.4782], ["Cr", "4a", 0, 0, 0], ["O", "4c", 0.4609, 0.25, 0.6137], ["O", "8d", 0.1982, 0.5584, 0.6935]], "relaxed_in": "r²SCAN+U (U = 1 eV on Cr)", "starting_structure": "a calculated one from the Materials Project"}, "ground_state": {"method": "r²SCAN+U", "program": "our DFT code", "energy_above_hull_meV_per_atom": 0, "magnetic_order": "antiferromagnetic", "kind_of_order_is_decided_in_this_method": false}, "notes_on_the_results": {"notes": ["The remaining notes are on the crystal's structure and ground state.", "The magnetic order is undecided, since the lowest states are too close to rank with confidence.", "In its magnetic order, a distortion shifts atoms by up to 0.05 Å, which is averaged out in the structure that is given."]}, "run_times": {"this_property": ["Our DFT code, r²SCAN+U single point with Bader charges (20 atoms, 192 k-points, spin-polarised): 22 min on 16 vCPUs (Intel Xeon)."]}}